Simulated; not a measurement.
{"formula": "CoWO3F2", "space_group": "Cmcm", "property": "electric field gradients and quadrupole couplings", "method": {"name": "r²SCAN+U (U = 2.3 eV on Co and 3 eV on W)", "program": "dft", "known_error": "In our tests on 74 crystals, none a known magnet or with a U, 83 quadrupole couplings lay typically 10% from the measured ones, but small ones can be far off, and in four salts with nearly degenerate d orbitals Fe's Mössbauer splittings were mostly 1.6 to 3 times too large."}, "notes": ["The gradients are for atoms at rest. Vzz is the tensor's principal value of largest size. A coupling is the size of eQVzz/h, for the isotope's tabulated quadrupole moment Q (Stone, IAEA, INDC(NDS)-0833, 2021). A site's number counts its element's sites in the structure's order.", "Spin–orbit coupling is left out, which can move the gradients at and beside W. In our tests it moved some heavy elements' by next to nothing, and Bi's in Bi₂Se₃ by over half.", "We haven't compared a gradient at W with measurement, so the known error doesn't cover it.", "The gradients are those of the magnetic state, whose order, uneven filling of the orbitals or slight distortion can give a site a gradient or an asymmetry that the structure's symmetry forbids. Where it makes a site's atoms differ, the largest is given. An NQR line leaves out the hyperfine field of that order, which would split it.", "The remaining notes are on the crystal's structure and ground state.", "In our tests on oxides, the gap in r²SCAN with a U missed measured ones by 0.5 eV on average, and was about as often too wide as too narrow.", "r²SCAN+U can choose the wrong magnetic order, or give one to a crystal that really has none."], "caution": "Some of these results are doubtful; see the notes after them.", "values": {"sites": {"Co": {"Vzz_1e21_V_per_m2": 9.96, "asymmetry": 0.14, "Vzz_axis": "at 86° to its shortest bond (to O)", "isotope": "59Co", "quadrupole_coupling_size_MHz": 101, "highest_NQR_line_MHz": 21.6}, "W": {"Vzz_1e21_V_per_m2": -18.6, "asymmetry": 0.83}, "O1": {"Vzz_1e21_V_per_m2": 6.37, "asymmetry": 0.09, "isotope": "17O", "quadrupole_coupling_size_MHz": 3.94, "highest_NQR_line_MHz": 1.18}, "O2": {"Vzz_1e21_V_per_m2": -2.3, "asymmetry": 0.69, "isotope": "17O", "quadrupole_coupling_size_MHz": 1.42, "highest_NQR_line_MHz": 0.396}, "F": {"Vzz_1e21_V_per_m2": -7.15, "asymmetry": 0.59}}}, "structure": {"cell": {"a": 3.625, "b": 10.15, "c": 9.647}, "sites": [["Co", "4a", 0, 0, 0], ["W", "4c", 0, 0.2707, 0.25], ["O", "4c", 0, 0.8199, 0.25], ["O", "8f", 0, 0.1605, 0.1105], ["F", "8f", 0, 0.4319, 0.1072]], "relaxed_in": "r²SCAN+U (U = 2.3 eV on Co and 3 eV on W)", "starting_structure": "a calculated one from the Open Quantum Materials Database"}, "ground_state": {"method": "r²SCAN+U", "program": "dft", "energy_above_hull_meV_per_atom": 17, "magnetic_order": "antiferromagnetic"}, "notes_on_the_results": {"notes": ["Among the atoms of Co, Vzz lies along 2 different directions.", "By Löwdin's projections, Co's d orbitals hold 7.15 electrons, and dxy + dx²−y² − (dxz + dyz)/2 − dz² is +0.10, with z along the axis of Vzz. These counts move charge from anions to cations, so they compare only between sites with like neighbours, and to about 0.03 electron. A positive imbalance makes Vzz more positive, but uneven p orbitals, which aren't counted, often outweigh it.", "Where the asymmetry is near 1, Vzz's sign and axis say little.", "The remaining notes are on the crystal's structure and ground state.", "The crystal's relaxation began in space group P2_1/m with 14 atoms in the primitive cell, and ended within 0.03 Å of the higher symmetry of space group Cmcm.", "The electrons with a U may settle in several states, and this is the lowest that a search found in this cell."]}, "run_times": {"this_property": ["r²SCAN+U single point with electric field gradients (28 atoms, 120 k-points, spin-polarised): 36 s on 16 vCPUs (AMD EPYC).", "r²SCAN+U single point (28 atoms, 120 k-points, spin-polarised): 47 s on 16 vCPUs (AMD EPYC).", "Together these used 22 vCPU-minutes."]}}